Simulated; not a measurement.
{"formula": "Gd4MgIr", "space_group": "F-43m", "property": "magnetic moments under pressure", "method": {"name": "r²SCAN, from cells of slightly less and more volume with the shape and atoms relaxed, at 0 K", "program": "dft", "known_error": "In our tests of r²SCAN on three strongly magnetic metals, the net moment's fall with pressure was within 12% of the measured one in two of them, but three times too small in YFe₂, and in 29 crystals whose d ln m/d ln V was 1 or more, another meta-GGA found no magnetic order in half, and typically differed by a factor of two in the rest."}, "notes": ["The values leave out spin–orbit coupling.", "The remaining notes are on the crystal's structure and ground state.", "r²SCAN can choose the wrong magnetic order in a metal."], "caution": "The crystal's structure or ground state is in some doubt; see the notes after the results.", "values": {"log_moment_slope_with_log_volume": 0.09, "hydrostatic_bulk_modulus_GPa": 55.5}, "structure": {"cell": {"a": 13.866}, "sites": [["Gd", "16e", 0.0955, 0.0955, 0.0955], ["Gd", "24f", 0.3118, 0, 0], ["Gd", "24g", 0.5617, 0.25, 0.25], ["Mg", "16e", 0.3291, 0.3291, 0.3291], ["Ir", "16e", 0.8908, 0.8908, 0.8908]], "relaxed_in": "r²SCAN", "starting_structure": "a calculated one from the Open Quantum Materials Database"}, "ground_state": {"method": "r²SCAN", "program": "dft", "energy_above_hull_meV_per_atom": 0, "magnetic_order": "ferrimagnetic", "kind_of_order_is_decided_in_this_method": false}, "notes_on_the_results": {"notes": ["With 2% less and more volume (steps of 0.02 in ln V), and the shape and atoms relaxed, in the same magnetic order, the pressure changes by +1.15 and −1.07 GPa, which is a bulk modulus of 55.5 GPa.", "The integral of the spin density's size, which is 5.20 μB per atom, changes by −0.17% when squeezed and by +0.17% when stretched, so d ln m/d ln V is 0.09. The net moment changes by −0.014 and +0.015 μB per formula unit.", "The remaining notes are on the crystal's structure and ground state.", "The magnetic order is undecided, since the lowest states are too close to rank with confidence. Its opposed Gd moments are equal, as in an antiferromagnet, and it counts as ferrimagnetic only because the cell that was calculated lacks the symmetry that relates their sites in the structure that is given.", "In its magnetic order, a distortion strains the crystal by up to 0.4% and shifts atoms by up to 0.07 Å, which is averaged out in the structure that is given."]}, "run_times": {"this_property": ["r²SCAN relaxation in a fixed cell, 7 runs (24 atoms, 5×5×5 k-mesh, spin-polarised): from 5.2 min (3 steps) to 15 min (4 steps) on 16 vCPUs, summing to 63 min."]}}